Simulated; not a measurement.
{"formula": "YOBr", "space_group": "P4/nmm", "property": "spin–orbit splittings at the band edges", "method": {"name": "r²SCAN with spin–orbit coupling", "program": "dft", "known_error": "In our tests on 11 semiconductors with no atom heavier than tellurium, r²SCAN's split-off energies were typically 5% under the measured ones (in Carrier and Wei, arXiv:cond-mat/0403409), while its gaps are usually too narrow, and its spin splittings have had only one test against measurement (Sakano et al., arXiv:1205.3005)."}, "notes": ["The bands, and so the gap, were made self-consistent with spin–orbit coupling, with no atom moved.", "The crystal has an inversion, which with time reversal keeps every level twofold, so no band's spins are split.", "The remaining notes are on the crystal's structure and ground state.", "The gap in r²SCAN+rVV10 is typically 20 to 30% too narrow, by our tests."], "caution": "The crystal's structure or ground state is in some doubt; see the notes after the results.", "structure": {"origin_choice": 2, "cell": {"a": 3.832, "c": 8.22}, "sites": [["Y", "2c", 0.25, 0.25, 0.137], ["O", "2a", 0.75, 0.25, 0], ["Br", "2c", 0.25, 0.25, 0.6649]], "relaxed_in": "r²SCAN+rVV10", "starting_structure": "a calculated one from the Materials Project"}, "values": {"r²SCAN_gap_without_the_coupling_eV": 4.96, "r²SCAN_gap_with_the_coupling_eV": 4.86, "valence_top_at": "Γ", "conduction_bottom_at": "Γ", "valence_split_off_energy_eV": 0.37, "valence_spin_splitting_meV": 0, "valence_spin_splitting_coefficient_α_eV_Å": 0, "conduction_spin_splitting_meV": 0, "conduction_spin_splitting_coefficient_α_eV_Å": 0}, "ground_state": {"method": "r²SCAN+rVV10", "program": "dft", "energy_above_hull_meV_per_atom": 0, "magnetic_order": "none"}, "notes_on_the_results": {"notes": ["Without the coupling, the valence edge at Γ has three levels within 122 meV. With it, the second pair of levels there lies 99 meV lower than the first, and the third 435 meV lower. That fits one threefold level which the crystal field has split, with a split-off energy of 374 meV, though the levels' orbitals weren't examined.", "Without the coupling, the conduction edge isn't a threefold level that lies clear of the other bands, so it gets no split-off energy.", "The remaining notes are on the crystal's structure and ground state.", "Only estimates put some other structures of this formula higher, so one may still be lower. They rest partly on a stored DFT result in the DFT code's r²SCAN+D3, shifted by a fit to the scale of the DFT code's r²SCAN+rVV10, and partly on a structure that a learned potential relaxed, and DFT didn't."]}, "run_times": {"this_property": ["r²SCAN single point, 2 runs (6 atoms): 4 s (294 k-points) and 5 s (72 k-points) on 4 vCPUs (Intel Xeon).", "r²SCAN single point with band energies, 2 runs (6 atoms, 72 k-points): 3 s (bands at 10 k-points) and 5 s (bands at 69 k-points) on 4 vCPUs (Intel Xeon).", "r²SCAN+SOC single point with band energies (6 atoms, 72 k-points, with a search for the band edges over many further k-points): 5 s on 16 vCPUs (AMD EPYC).", "Together these used 2.5 vCPU-minutes."]}}